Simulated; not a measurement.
{"material": "amorphous SiO₂/largely crystalline HfO₂ with an oxide layer of 75% Mg and 25% La", "family": "dipole layers between amorphous silica and largely crystalline hafnia", "design": {"dopant": "La", "codopant": "Mg", "share": 75}, "added_cations_1e14_per_cm2": {"La": 1.81, "Mg": 5.44}, "method": "Learned potentials made this structure. NEP89 quenched the two films, and PET-MAD relaxed them, and then, with every mass set to 25 u, melted the middle of the stack at 5000 K, held it at 3200 K for 4.5 ps, cooled it to 1400 K in 9 ps and then to 100 K, and relaxed it. r²SCAN at 500 eV (PAW, Γ point, dipole correction) then relaxed it for up to 12 steps, towards 0.12 eV/Å. Atoms tagged 0 stayed where the potentials put them, and those tagged 2 moved as one body. The undoped stacks' and crystalline oxides' values were calculated beforehand in the DFT code, with the same PAW files. A threshold shift is the vacuum step of a blank, which is the same stack with a layer of HfO₂, less this stack's.", "check_against_measurements": "This method missed its check: for six elements, differences between mean shifts were 0.32 V off, where 0.25 was allowed and predicting no change gives 0.44. That supports a large change's direction, and not its size. The other quantities are unchecked.", "limits": "There is no silicon channel, gate metal or fixed charge, and the layer was put at the interface by hand. The potentials have no explicit long-range electrostatics. PET-MAD's energies favour large dipoles more than r²SCAN's do, so it probably exaggerates differences between layers. The slab's free faces can set its gap. The melt's height is fixed by an assumed volume for each oxide, which the added thickness mostly repeats.", "note": "This is one small glass. Its step scatters from glass to glass by 0.6 to 1.2 V, depending on the layer, so only the mean of many is a prediction. A state's shares are as the DFT code divides it among the atoms, and another division would give other shares.", "zero_of_the_shifts": "The blank only adds HfO₂ to HfO₂, which should shift nothing, yet its vacuum step lies 0.26 ± 0.05 V from that of the stack with no layer, for an unknown cause. So the zero of these shifts is unsure by about that much, and those from the blank were mostly more negative than the measured ones.", "threshold_shift_of_all_cells_V": {"mean": -0.414, "standard_error": 0.083, "cells": 127, "mean_from_the_stack_with_no_layer": -0.152}, "r2SCAN": {"vacuum_step_hafnia_less_silica_eV": -0.904, "slab_gap_eV": 4.329, "highest_filled_state_shares": {"O": 0.96, "Si": 0.0, "Hf": 0.04, "La": 0.0, "Mg": 0.0}, "lowest_empty_state_shares": {"O": 0.52, "Si": 0.01, "Hf": 0.37, "La": 0.06, "Mg": 0.04}, "threshold_shift_V": 0.131, "largest_force_left_eV_per_angstrom": 0.089, "dopants": {"La": {"effective_coordination_number": 6.36, "oxygen_bond_angstrom": 2.484, "share_of_its_oxygens_on_Si": 0.08, "share_of_its_oxygens_on_Hf": 1.0}, "Mg": {"effective_coordination_number": 4.15, "oxygen_bond_angstrom": 2.029, "share_of_its_oxygens_on_Si": 0.72, "share_of_its_oxygens_on_Hf": 0.44}}, "Si_O_Si_bridges": 40, "oxygens_on_one_Si": 16, "O_O_bonds": 0}, "structure_from_the_learned_potentials": {"cell_angstrom": [10.5, 10.5, 29.0], "elements": "O O O O O O Si O O O O Si O Si O O O O O O Si Si O O O Si O O Si Si O O Si O O O Si Si O O O Si O Si O Si O O O O O Si Si Si O O Si Si O Si O Si O Si O O O Si O O O Si O O O Hf O O O Hf Hf Hf O O O Hf Hf O O O O O O O O O O O Hf O O Hf O Hf O Hf O O Hf Hf O O Hf O O Hf Hf Hf O O O O O Hf Hf Hf O O O O O O Hf O O O Hf Hf O O Hf Hf O O O La La Mg O O Mg Mg O O O Mg Mg O Mg O O", "tags": "10001101011011010100010001101011110100110100101110011000110110110010001012112222121121221212222111111221211221212112211222212111121221121112221211111111111111111", "positions_angstrom": [[9.766, 8.194, 12.294], [0.661, 9.747, 8.464], [6.392, 0.08, 6.199], [7.056, 6.276, 8.089], [8.106, 0.629, 15.242], [6.577, 4.987, 10.23], [3.548, 4.322, 8.711], [1.628, 7.697, 13.043], [1.014, 5.761, 5.841], [1.335, 9.345, 10.928], [9.438, 0.397, 12.773], [2.032, 4.522, 6.14], [4.788, 3.949, 12.146], [6.922, 9.164, 10.145], [0.21, 8.219, 6.346], [8.546, 2.167, 9.74], [8.786, 9.761, 7.189], [3.556, 5.284, 10.006], [6.623, 9.384, 8.613], [3.448, 2.837, 9.358], [7.683, 5.137, 9.02], [0.714, 6.804, 17.004], [4.848, 4.446, 7.742], [6.923, 8.059, 6.264], [3.56, 4.6, 5.488], [0.012, 5.666, 9.716], [7.059, 7.596, 10.458], [0.083, 6.417, 8.252], [1.469, 10.454, 9.71], [8.781, 2.547, 8.213], [8.35, 9.85, 10.63], [4.992, 6.539, 11.72], [0.807, 8.013, 11.66], [3.035, 8.596, 15.137], [0.452, 0.403, 6.086], [9.958, 2.982, 12.053], [10.4, 6.648, 6.642], [6.131, 1.59, 6.766], [0.65, 4.174, 10.053], [0.69, 9.656, 14.576], [1.228, 3.154, 5.691], [0.803, 2.84, 11.041], [7.602, 1.926, 7.326], [0.953, 1.858, 6.652], [0.768, 6.705, 10.743], [5.069, 4.354, 6.135], [8.924, 5.654, 10.022], [5.168, 9.405, 13.714], [6.584, 1.104, 12.705], [2.431, 1.623, 7.262], [10.278, 2.245, 7.706], [9.548, 3.55, 13.57], [6.126, 10.079, 12.595], [3.51, 1.493, 8.454], [5.62, 2.829, 5.814], [5.017, 1.381, 7.92], [8.848, 9.564, 12.184], [6.543, 6.3, 11.225], [8.871, 6.285, 6.156], [3.955, 5.252, 11.59], [0.857, 1.393, 10.224], [7.275, 6.494, 6.497], [7.268, 6.106, 12.666], [1.577, 8.347, 14.568], [2.263, 4.556, 7.752], [8.531, 4.134, 8.081], [5.714, 9.772, 11.049], [10.399, 9.663, 7.018], [6.222, 5.468, 5.742], [3.064, 0.186, 9.263], [2.792, 5.284, 12.672], [7.186, 9.444, 7.078], [5.772, 10.376, 16.24], [4.037, 10.266, 23.5], [0.854, 7.035, 15.319], [8.455, 5.153, 18.255], [9.274, 2.619, 21.498], [7.533, 7.826, 23.454], [7.539, 10.268, 23.502], [5.784, 3.867, 23.082], [5.342, 0.041, 18.322], [7.536, 1.208, 21.977], [7.938, 3.362, 13.628], [7.535, 3.95, 19.473], [4.035, 2.573, 23.449], [10.106, 0.572, 15.397], [4.04, 6.453, 21.976], [9.286, 0.089, 21.688], [1.349, 5.354, 17.311], [4.034, 5.016, 23.508], [7.846, 6.685, 19.643], [2.28, 2.613, 21.497], [0.54, 5.013, 23.512], [9.281, 7.867, 21.496], [5.788, 0.09, 21.685], [5.444, 5.742, 14.732], [3.487, 0.424, 17.12], [10.004, 5.112, 13.741], [2.278, 1.128, 18.483], [3.595, 6.632, 19.823], [5.554, 2.793, 17.425], [5.789, 9.118, 23.074], [5.782, 2.616, 21.494], [2.838, 4.931, 18.94], [7.534, 5.018, 23.512], [5.315, 4.503, 16.291], [6.745, 1.011, 19.404], [0.53, 2.571, 23.452], [9.283, 3.868, 23.086], [2.296, 8.319, 19.462], [5.788, 5.337, 21.692], [1.25, 10.126, 19.338], [7.536, 6.456, 21.982], [4.298, 4.034, 19.732], [9.559, 3.919, 17.154], [2.29, 9.115, 23.075], [0.54, 6.45, 21.98], [0.838, 3.431, 16.529], [4.027, 5.458, 17.44], [2.296, 7.862, 21.49], [7.529, 2.574, 23.455], [4.043, 7.824, 23.448], [9.288, 5.34, 21.7], [7.623, 9.372, 16.196], [4.036, 1.204, 21.974], [5.919, 2.887, 19.38], [6.84, 5.478, 17.202], [6.928, 8.989, 18.092], [1.905, 3.118, 18.351], [0.545, 7.821, 23.446], [1.63, 7.971, 17.603], [2.288, 5.335, 21.69], [9.287, 9.119, 23.08], [2.047, 2.817, 12.046], [0.704, 6.97, 19.852], [0.538, 10.262, 23.505], [3.99, 10.329, 15.224], [3.361, 3.138, 13.534], [2.169, 3.971, 14.981], [2.284, 0.087, 21.686], [0.535, 1.203, 21.979], [2.286, 3.866, 23.082], [4.022, 1.202, 19.598], [5.789, 7.865, 21.49], [3.311, 1.234, 14.113], [9.354, 8.53, 19.185], [5.675, 7.05, 18.824], [6.852, 1.899, 14.491], [9.662, 6.83, 17.474], [10.252, 2.618, 14.736], [8.811, 6.746, 13.729], [6.252, 4.454, 13.423], [7.691, 7.768, 15.066], [5.275, 3.125, 14.669], [9.467, 9.723, 16.861], [1.436, 5.559, 13.951], [8.361, 1.705, 11.565], [0.861, 1.388, 16.792], [6.012, 7.416, 13.972], [4.226, 8.991, 18.936], [7.441, 9.078, 12.864]]}, "structure_after_r2SCAN": {"cell_angstrom": [10.5, 10.5, 29.0], "elements": "O O O O O O Si O O O O Si O Si O O O O O O Si Si O O O Si O O Si Si O O Si O O O Si Si O O O Si O Si O Si O O O O O Si Si Si O O Si Si O Si O Si O Si O O O Si O O O Si O O O Hf O O O Hf Hf Hf O O O Hf Hf O O O O O O O O O O O Hf O O Hf O Hf O Hf O O Hf Hf O O Hf O O Hf Hf Hf O O O O O Hf Hf Hf O O O O O O Hf O O O Hf Hf O O Hf Hf O O O La La Mg O O Mg Mg O O O Mg Mg O Mg O O", "tags": "10001101011011010100010001101011110100110100101110011000110110110010001012112222121121221212222111111221211221212112211222212111121221121112221211111111111111111", "positions_angstrom": [[9.775, 8.237, 12.285], [0.661, 9.747, 8.464], [6.392, 0.08, 6.199], [7.056, 6.276, 8.089], [8.129, 0.714, 15.139], [6.574, 4.987, 10.216], [3.548, 4.322, 8.711], [1.668, 7.707, 12.962], [1.014, 5.761, 5.841], [1.328, 9.364, 10.906], [9.439, 0.448, 12.746], [2.032, 4.522, 6.14], [4.782, 3.967, 12.045], [6.954, 9.162, 10.13], [0.21, 8.219, 6.346], [8.539, 2.17, 9.739], [8.786, 9.761, 7.189], [3.554, 5.332, 9.96], [6.623, 9.384, 8.613], [3.448, 2.837, 9.358], [7.683, 5.137, 9.02], [0.659, 6.862, 16.851], [4.848, 4.446, 7.742], [6.923, 8.059, 6.264], [3.56, 4.6, 5.488], [0.004, 5.668, 9.703], [7.103, 7.598, 10.434], [0.083, 6.417, 8.252], [1.469, 10.463, 9.695], [8.781, 2.547, 8.213], [8.384, 9.85, 10.587], [5.014, 6.572, 11.682], [0.799, 8.029, 11.624], [3.065, 8.545, 15.069], [0.452, 0.403, 6.086], [9.948, 3.01, 11.968], [10.4, 6.648, 6.642], [6.131, 1.59, 6.766], [0.647, 4.18, 9.986], [0.791, 9.727, 14.449], [1.228, 3.154, 5.691], [0.785, 2.849, 10.973], [7.602, 1.926, 7.326], [0.953, 1.858, 6.652], [0.741, 6.711, 10.729], [5.069, 4.354, 6.135], [8.919, 5.647, 10.022], [5.124, 9.361, 13.598], [6.511, 1.127, 12.677], [2.431, 1.623, 7.262], [10.278, 2.245, 7.706], [9.53, 3.578, 13.47], [6.102, 10.095, 12.543], [3.51, 1.493, 8.454], [5.62, 2.829, 5.814], [5.017, 1.381, 7.92], [8.864, 9.611, 12.144], [6.566, 6.311, 11.194], [8.871, 6.285, 6.156], [3.968, 5.292, 11.535], [0.847, 1.399, 10.175], [7.275, 6.494, 6.497], [7.289, 6.108, 12.625], [1.602, 8.369, 14.476], [2.263, 4.556, 7.752], [8.531, 4.134, 8.081], [5.73, 9.773, 10.997], [10.399, 9.663, 7.018], [6.222, 5.468, 5.742], [3.064, 0.186, 9.263], [2.802, 5.319, 12.606], [7.186, 9.444, 7.078], [5.759, 10.498, 16.004], [4.037, 10.375, 23.257], [0.785, 7.085, 15.174], [8.419, 5.223, 18.08], [9.274, 2.728, 21.255], [7.533, 7.935, 23.211], [7.539, 10.377, 23.259], [5.784, 3.976, 22.839], [5.342, 0.189, 18.102], [7.536, 1.317, 21.734], [7.924, 3.324, 13.493], [7.612, 3.976, 19.32], [4.035, 2.682, 23.206], [10.119, 0.615, 15.231], [4.04, 6.562, 21.733], [9.286, 0.198, 21.445], [1.31, 5.426, 17.161], [4.034, 5.125, 23.265], [7.811, 6.758, 19.445], [2.28, 2.722, 21.254], [0.54, 5.122, 23.269], [9.281, 7.976, 21.254], [5.788, 0.199, 21.442], [5.419, 5.733, 14.599], [3.453, 0.526, 16.919], [9.984, 5.133, 13.663], [2.261, 1.212, 18.3], [3.589, 6.746, 19.598], [5.54, 2.776, 17.232], [5.789, 9.227, 22.831], [5.782, 2.725, 21.251], [2.812, 5.016, 18.778], [7.534, 5.126, 23.269], [5.235, 4.531, 16.165], [6.753, 1.116, 19.212], [0.53, 2.68, 23.21], [9.283, 3.976, 22.844], [2.305, 8.426, 19.236], [5.788, 5.446, 21.449], [1.216, 10.209, 19.15], [7.536, 6.565, 21.739], [4.333, 4.161, 19.494], [9.513, 4.005, 16.95], [2.29, 9.224, 22.832], [0.54, 6.559, 21.737], [0.802, 3.49, 16.399], [3.956, 5.556, 17.242], [2.296, 7.971, 21.247], [7.529, 2.683, 23.212], [4.043, 7.932, 23.205], [9.288, 5.45, 21.457], [7.604, 9.444, 16.02], [4.036, 1.313, 21.732], [5.954, 3.0, 19.177], [6.767, 5.483, 17.074], [6.91, 9.123, 17.898], [1.915, 3.198, 18.174], [0.545, 7.93, 23.204], [1.531, 8.078, 17.417], [2.288, 5.444, 21.447], [9.287, 9.228, 22.837], [2.028, 2.856, 11.965], [0.71, 7.043, 19.632], [0.538, 10.371, 23.262], [3.944, 10.335, 15.071], [3.356, 3.153, 13.436], [2.178, 3.992, 14.882], [2.284, 0.196, 21.443], [0.535, 1.312, 21.736], [2.286, 3.975, 22.839], [4.019, 1.301, 19.4], [5.789, 7.974, 21.247], [3.291, 1.23, 13.943], [9.374, 8.639, 18.963], [5.657, 7.171, 18.61], [6.772, 1.905, 14.481], [9.604, 6.878, 17.296], [10.262, 2.657, 14.612], [8.805, 6.771, 13.713], [6.254, 4.44, 13.323], [7.623, 7.779, 14.988], [5.225, 3.146, 14.544], [9.472, 9.719, 16.651], [1.428, 5.585, 13.851], [8.278, 1.805, 11.591], [0.815, 1.446, 16.669], [5.955, 7.415, 13.869], [4.2, 9.116, 18.677], [7.453, 9.15, 12.829]]}, "run_times": ["melt and quench of 2 cells with the learned potential PET-MAD, 64 runs (161 atoms): 1,964 to 5,217 s each on 4 vCPUs (AMD EPYC, Intel Xeon).", "r²SCAN relaxation, 127 runs (161 atoms): 102 to 968 s each on 16 vCPUs (AMD EPYC, Intel Xeon).", "HSE06 single point, 4 runs (161 atoms): 380 to 702 s each on 16 vCPUs (AMD EPYC, Intel Xeon)."]}